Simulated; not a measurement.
{"formula": "BaLaCuS3", "space_group": "Pnma", "property": "phonon spectrum", "method": {"name": "harmonic phonons by finite displacements in r²SCAN", "program": "The DFT code for the forces and phonopy 4.13 for the interpolation, with our own scripts for the force constants and sums", "known_error": "In our tests of r²SCAN on insulators without moments, the highest optical frequency at Γ, without any longitudinal shift, was typically 1.3% from the measured one (91 crystals) and the entropy at 298 K 1.2% (62), with nine in ten within about 6 and 4%, but one soft polar mode was 30% too low."}, "notes": ["The force constants are from frozen waves at 9 distinct wavevectors, on a superlattice that is at least 16 Å across.", "The LO–TO splitting is from Born charges and ε∞ found by perturbation theory with r²SCAN.", "The optical frequencies at Γ are without the shift of the longitudinal modes.", "The sums over the modes are given whether or not the crystal survives to each temperature, and leave out anharmonicity and thermal expansion.", "An instability between the calculated wavevectors could be missed, as could a weak one to a uniform strain.", "The Debye temperature is that of a Debye spectrum with the same mean frequency, and can lie far from the usual one, which rests on the sound waves.", "The dispersion's lines are in the reciprocal axes of the conventional cell, and run from Γ up to the wave that doubles the primitive cell. A point with * is interpolated, which is least sure for the lowest branches, and can make a real mode imaginary. At ζ = 0 the longitudinal modes have their shift for that direction.", "Wavevectors q are in the reciprocal axes of the conventional cell.", "The remaining notes are on the crystal's structure and ground state.", "r²SCAN puts Cu's and Ag's filled d levels too high, so such a compound's gap is typically 0.6 to 1.1 eV too narrow, and can close."], "structure": {"cell": {"a": 11.365, "b": 4.244, "c": 11.833}, "sites": [["Ba", "4c", 0.183, 0.25, 0.0086], ["La", "4c", 0.011, 0.25, 0.6814], ["Cu", "4c", 0.2533, 0.25, 0.2918], ["S", "4c", 0.1124, 0.25, 0.4402], ["S", "4c", 0.2747, 0.25, 0.7055], ["S", "4c", 0.4483, 0.25, 0.3497]], "relaxed_in": "r²SCAN", "starting_structure": "a calculated one from the Materials Project"}, "values": {"has_imaginary_modes": false, "highest_frequency_cm-1": 297, "optical_frequencies_at_gamma_cm-1": [60, 61, 63, 63, 68, 69, 70, 70, 73, 74, 75, 76, 80, 83, 83, 90, 91, 93, 93, 94, 95, 96, 102, 103, 103, 108, 112, 117, 120, 122, 127, 131, 139, 176, 177, 181, 183, 184, 187, 189, 190, 190, 190, 192, 195, 200, 203, 204, 204, 206, 211, 224, 232, 237, 243, 250, 251, 251, 252, 254, 258, 268, 270, 272, 280, 283, 283, 288, 291], "highest_longitudinal_frequency_at_gamma_cm-1": 294, "frequencies_at_zone_boundary_cm-1": {"q = (1/2, 0, 0)": [36, 36, 39, 39, 60, 60, 67, 67, 69, 69, 71, 71, 73, 73, 79, 79, 82, 82, 84, 84, 91, 91, 96, 96, 99, 99, 109, 109, 113, 113, 120, 120, 123, 123, 132, 132, 177, 177, 185, 185, 187, 187, 189, 189, 194, 194, 198, 198, 203, 203, 205, 205, 208, 208, 237, 237, 251, 251, 252, 252, 255, 255, 258, 258, 268, 268, 278, 278, 283, 283, 293, 293], "q = (0, 0, 1/2)": [38, 38, 39, 39, 57, 57, 66, 66, 68, 68, 70, 70, 70, 70, 77, 77, 87, 87, 91, 91, 92, 92, 93, 93, 97, 97, 102, 102, 114, 114, 118, 118, 129, 129, 137, 137, 178, 178, 184, 184, 187, 187, 190, 190, 190, 190, 192, 192, 205, 205, 206, 206, 218, 218, 232, 232, 250, 250, 250, 250, 252, 252, 264, 264, 271, 271, 277, 277, 283, 283, 289, 289], "q = (1/2, 0, 1/2)": [41, 41, 49, 49, 49, 49, 54, 54, 75, 75, 76, 76, 76, 76, 80, 80, 87, 87, 88, 88, 91, 91, 92, 92, 93, 93, 103, 103, 113, 113, 118, 118, 127, 127, 135, 135, 181, 181, 182, 182, 185, 185, 186, 186, 194, 194, 196, 196, 198, 198, 205, 205, 217, 217, 232, 232, 251, 251, 251, 251, 257, 257, 262, 262, 267, 267, 277, 277, 283, 283, 291, 291], "q = (0, 1/2, 0)": [66, 66, 71, 71, 73, 73, 79, 79, 81, 81, 82, 82, 89, 89, 92, 92, 95, 95, 95, 95, 98, 98, 106, 106, 109, 109, 112, 112, 118, 118, 131, 131, 135, 135, 140, 140, 178, 178, 181, 181, 184, 184, 189, 189, 191, 191, 198, 198, 209, 209, 213, 213, 226, 226, 228, 228, 230, 230, 238, 238, 244, 244, 262, 262, 266, 266, 270, 270, 286, 286, 296, 296], "q = (1/2, 1/2, 0)": [67, 67, 67, 67, 79, 79, 79, 79, 82, 82, 82, 82, 89, 89, 89, 89, 95, 95, 95, 95, 102, 102, 102, 102, 109, 109, 109, 109, 124, 124, 124, 124, 139, 139, 139, 139, 180, 180, 180, 180, 187, 187, 187, 187, 195, 195, 195, 195, 209, 209, 209, 209, 229, 229, 229, 229, 235, 235, 235, 235, 251, 251, 251, 251, 269, 269, 269, 269, 292, 292, 292, 292], "q = (0, 1/2, 1/2)": [68, 68, 70, 70, 73, 73, 81, 81, 83, 83, 84, 84, 87, 87, 89, 89, 93, 93, 95, 95, 98, 98, 106, 106, 112, 112, 115, 115, 118, 118, 121, 121, 135, 135, 144, 144, 176, 176, 180, 180, 181, 181, 191, 191, 199, 199, 202, 202, 208, 208, 208, 208, 222, 222, 228, 228, 231, 231, 241, 241, 248, 248, 261, 261, 261, 261, 271, 271, 287, 287, 297, 297], "q = (1/2, 1/2, 1/2)": [69, 69, 69, 69, 80, 80, 80, 80, 82, 82, 82, 82, 89, 89, 89, 89, 93, 93, 93, 93, 102, 102, 102, 102, 114, 114, 114, 114, 118, 118, 118, 118, 140, 140, 140, 140, 181, 181, 181, 181, 185, 185, 185, 185, 194, 194, 194, 194, 210, 210, 210, 210, 228, 228, 228, 228, 237, 237, 237, 237, 250, 250, 250, 250, 268, 268, 268, 268, 293, 293, 293, 293]}, "dispersion_cm-1": {"(ζ, 0, 0)": {"ζ = 0": [0, 0, 0, 60, 61, 63, 63, 68, 69, 70, 70, 73, 74, 75, 76, 80, 83, 83, 91, 92, 93, 93, 95, 95, 96, 103, 103, 107, 111, 112, 117, 120, 122, 127, 131, 139, 176, 177, 183, 184, 184, 189, 190, 190, 190, 192, 195, 199, 203, 203, 204, 206, 211, 224, 232, 237, 238, 250, 251, 251, 252, 254, 258, 268, 268, 271, 273, 280, 283, 283, 291, 294], "ζ = 1/4*": [19, 20, 34, 51, 54, 64, 64, 66, 68, 70, 71, 71, 75, 77, 78, 80, 83, 83, 88, 90, 91, 94, 96, 96, 98, 98, 106, 108, 111, 112, 119, 121, 122, 126, 131, 136, 176, 177, 184, 185, 186, 187, 189, 191, 192, 193, 194, 201, 203, 203, 204, 206, 207, 217, 233, 239, 246, 250, 251, 251, 252, 254, 259, 264, 268, 269, 275, 279, 283, 283, 292, 294], "ζ = 1/2": [36, 36, 39, 39, 60, 60, 67, 67, 69, 69, 71, 71, 73, 73, 79, 79, 82, 82, 84, 84, 91, 91, 96, 96, 99, 99, 109, 109, 113, 113, 120, 120, 123, 123, 132, 132, 177, 177, 185, 185, 187, 187, 189, 189, 194, 194, 198, 198, 203, 203, 205, 205, 208, 208, 237, 237, 251, 251, 252, 252, 255, 255, 258, 258, 268, 268, 278, 278, 283, 283, 293, 293]}, "(0, ζ, 0)": {"ζ = 0": [0, 0, 0, 60, 61, 63, 63, 68, 69, 70, 70, 73, 74, 75, 76, 80, 83, 83, 90, 91, 93, 93, 95, 95, 97, 102, 103, 103, 108, 112, 117, 120, 122, 127, 131, 139, 176, 177, 181, 184, 187, 189, 190, 190, 190, 192, 193, 200, 203, 203, 204, 206, 211, 224, 232, 237, 243, 245, 250, 251, 252, 254, 258, 268, 271, 272, 279, 280, 283, 283, 288, 291], "ζ = 1/4*": [48, 52, 56, 60, 69, 71, 75, 75, 77, 78, 80, 81, 83, 86, 88, 91, 91, 94, 96, 96, 97, 97, 98, 103, 107, 108, 108, 112, 116, 117, 119, 120, 122, 124, 125, 128, 170, 179, 179, 180, 182, 186, 190, 191, 194, 195, 198, 204, 205, 206, 207, 208, 214, 218, 228, 231, 234, 237, 248, 250, 255, 259, 259, 265, 268, 270, 272, 276, 285, 285, 290, 293], "ζ = 1/2": [66, 66, 71, 71, 73, 73, 79, 79, 81, 81, 82, 82, 89, 89, 92, 92, 95, 95, 95, 95, 98, 98, 106, 106, 109, 109, 112, 112, 118, 118, 131, 131, 135, 135, 140, 140, 178, 178, 181, 181, 184, 184, 189, 189, 191, 191, 198, 198, 209, 209, 213, 213, 226, 226, 228, 228, 230, 230, 238, 238, 244, 244, 262, 262, 266, 266, 270, 270, 286, 286, 296, 296]}, "(0, 0, ζ)": {"ζ = 0": [0, 0, 0, 60, 61, 63, 63, 69, 69, 70, 70, 73, 74, 75, 76, 80, 83, 83, 90, 91, 93, 94, 95, 95, 96, 102, 103, 103, 108, 112, 117, 120, 122, 131, 133, 139, 176, 181, 183, 184, 187, 189, 189, 190, 190, 190, 195, 200, 203, 203, 204, 206, 211, 224, 226, 237, 243, 250, 251, 251, 252, 254, 258, 268, 269, 271, 272, 281, 283, 283, 288, 291], "ζ = 1/4*": [19, 20, 30, 54, 54, 61, 65, 66, 67, 69, 71, 72, 73, 77, 78, 81, 85, 86, 87, 89, 92, 94, 94, 95, 96, 100, 101, 103, 108, 114, 116, 123, 126, 128, 136, 137, 176, 183, 183, 184, 185, 189, 190, 190, 190, 190, 192, 194, 203, 204, 206, 209, 211, 223, 228, 237, 244, 250, 251, 252, 252, 253, 260, 266, 270, 271, 274, 280, 283, 283, 288, 290], "ζ = 1/2": [38, 38, 39, 39, 57, 57, 66, 66, 68, 68, 70, 70, 70, 70, 77, 77, 87, 87, 91, 91, 92, 92, 93, 93, 97, 97, 102, 102, 114, 114, 118, 118, 129, 129, 137, 137, 178, 178, 184, 184, 187, 187, 190, 190, 190, 190, 192, 192, 205, 205, 206, 206, 218, 218, 232, 232, 250, 250, 250, 250, 252, 252, 264, 264, 271, 271, 277, 277, 283, 283, 289, 289]}}, "density_of_states": {"bin_width_cm-1": 20, "percent_of_modes": [0, 1, 3, 11, 16, 11, 7, 0, 3, 13, 8, 6, 7, 7, 6]}, "mean_frequency_cm-1": 160, "mean_frequency_by_element_cm-1": {"Ba": 94, "La": 105, "Cu": 111, "S": 217}, "debye_temperature_of_the_mean_frequency_K": 307, "widest_gap_cm-1": 26, "branch_groups": [{"branches": 36, "range_cm-1": [0, 144], "kinetic_energy_percent": {"Ba": 33, "La": 30, "Cu": 29}}, {"branches": 36, "range_cm-1": [170, 297], "kinetic_energy_percent": {"S": 92}}], "zero_point_energy_meV_per_atom": 29.8, "vibrational_free_energy_meV_per_atom": {"50 K": 29, "100 K": 25, "200 K": 4, "298 K": -27, "600 K": -166, "1000 K": -411}, "vibrational_entropy_J_per_K_mol_atoms": {"50 K": 4.1, "100 K": 12.6, "200 K": 26.1, "298 K": 35.2, "600 K": 52.1, "1000 K": 64.7}, "isochoric_heat_capacity_J_per_K_mol_atoms": {"50 K": 8.1, "100 K": 16.3, "200 K": 22.0, "298 K": 23.5, "600 K": 24.6, "1000 K": 24.8}, "isochoric_specific_heat_at_298_K_J_per_g_K": 0.324, "mean_on_site_force_constant_N_per_m": {"Ba": 80, "La": 106, "Cu": 55, "S": 94}, "rms_displacement_along_one_axis_at_298_K_Å": {"Ba": 0.093, "La": 0.087, "Cu": 0.118, "S": 0.092}, "rms_displacement_along_one_axis_at_0_K_Å": {"Ba": 0.038, "La": 0.037, "Cu": 0.052, "S": 0.052}, "rms_displacement_by_axis_at_298_K_Å": {"Ba": {"a": 0.095, "b": 0.087, "c": 0.096}, "La": {"a": 0.088, "b": 0.082, "c": 0.09}, "Cu": {"a": 0.111, "b": 0.127, "c": 0.114}, "S": {"a": 0.09, "b": 0.091, "c": 0.095}}}, "ground_state": {"method": "r²SCAN", "program": "dft", "energy_above_hull_meV_per_atom": 0, "magnetic_order": "none"}, "notes_on_the_results": {"notes": ["The zone's boundary is listed only where a wave doubles the cell. The softest mode there has 32% of its kinetic energy on La, 32% on Ba, 19% on S and 17% on Cu, and moves the atoms mostly along b."]}, "run_times": {"this_property": ["r²SCAN single point (24 atoms, 48 k-points): 44 s on 4 vCPUs (AMD EPYC).", "r²SCAN single point, 98 runs: from 25 s (24 atoms, 48 k-points) to 86 s (48 atoms, 24 k-points) on 16 vCPUs (AMD EPYC), summing to 82 min.", "r²SCAN single point, 36 runs (96 atoms, 12 k-points): 85 s to 2.2 min each on 16 vCPUs (AMD EPYC), summing to 62 min.", "r²SCAN DFPT permittivity and Born charges with their ground state (24 atoms, 40 k-points, further k-points of its own for the field's response): 94 s on 16 vCPUs (AMD EPYC).", "phonopy, phonon spectrum and thermal properties from given force constants (24 atoms): 4 s on 4 vCPUs (AMD EPYC).", "phonopy, phonon density of states from given force constants (24 atoms): 3 s on 4 vCPUs (AMD EPYC).", "phonopy, phonon dispersion from given force constants (24 atoms): 2 s on 4 vCPUs (AMD EPYC).", "Together these used 39 vCPU-hours."]}}